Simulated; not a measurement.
{"material": "amorphous Zr₃₉Te₆₁ oxide", "nominal_atomic_percent": {"O": 66.67, "Te": 20.33, "Zr": 13.0}, "how_its_cells_were_made": "The learned potential PET-MAD-S 1.6 cooled 6 melts of about 100 atoms (starting temperature 3200 to 3900 K) at 71 to 85 K/ps, with its pressure corrected to DFT's, to 45% of their starting temperature, and then to 300 K in a few ps. VASP, in r²SCAN+rVV10 without spin, then relaxed each glass's atoms and volume at 0 K. Springs kept the hot anions from pairing. So fast a quench leaves more disorder than a real glass has, and the composition may really crystallise or unmix.", "cell": "Number 5 of 6. One cell's values scatter about the glass's.", "atoms_in_the_cell": {"O": 66, "Te": 20, "Zr": 13}, "structure": {"method": "A learned potential's quench, last relaxed in r²SCAN+rVV10 by our DFT code.", "cubic_cell_side_angstrom": 11.451, "positions_angstrom": {"O": [[9.1, 10.38, 0.11], [9.84, 10.64, 8.87], [4.87, 9.54, 4.26], [7.18, 2.46, 5.72], [7.27, 4.45, 9.23], [5.9, 8.42, 10.6], [8.8, 7.67, 11.37], [7.84, 1.47, 0.69], [1.71, 4.04, 2.39], [4.78, 3.22, 9.08], [1.15, 1.38, 1.28], [11.18, 3.51, 6.86], [6.89, 11.15, 2.64], [3.35, 2.51, 4.15], [1.57, 10.91, 10.49], [2.14, 7.52, 1.25], [1.65, 3.22, 10.83], [8.05, 5.12, 3.6], [9.56, 5.83, 1.75], [4.24, 10.54, 9.47], [8.6, 9.43, 6.99], [5.19, 4.58, 3.09], [2.32, 8.51, 8.7], [4.92, 9.45, 1.53], [0.57, 2.08, 3.87], [6.93, 1.86, 8.2], [9.0, 8.57, 2.58], [5.28, 0.17, 7.19], [3.75, 5.65, 5.21], [7.16, 2.46, 3.1], [8.56, 4.34, 7.03], [2.96, 10.48, 6.68], [2.88, 11.06, 1.75], [10.42, 5.28, 5.02], [4.74, 2.69, 6.45], [1.9, 2.15, 6.17], [9.23, 1.06, 6.77], [5.29, 0.83, 4.61], [6.15, 4.62, 5.47], [9.94, 5.78, 9.16], [8.0, 7.49, 4.94], [5.11, 5.62, 7.79], [2.94, 11.25, 4.28], [6.95, 10.87, 9.46], [1.78, 7.52, 5.91], [9.14, 10.28, 4.66], [4.79, 1.7, 2.1], [4.08, 7.13, 3.02], [9.32, 4.41, 11.16], [0.15, 10.81, 4.84], [0.33, 7.6, 10.38], [1.77, 8.82, 3.63], [4.37, 7.95, 6.44], [0.5, 0.3, 7.58], [9.57, 3.09, 2.35], [5.3, 1.22, 10.96], [2.92, 1.13, 8.35], [0.5, 5.39, 0.45], [11.24, 7.4, 2.8], [2.21, 3.99, 8.19], [11.43, 10.59, 2.21], [4.09, 3.71, 0.26], [0.23, 9.28, 7.39], [10.61, 7.99, 5.26], [2.9, 6.23, 10.1], [6.63, 7.27, 1.78]], "Te": [[8.32, 4.35, 1.81], [3.55, 6.36, 7.02], [0.52, 3.55, 0.92], [9.09, 4.09, 9.22], [5.49, 6.01, 4.26], [7.66, 9.28, 5.38], [2.15, 7.93, 10.53], [7.87, 8.83, 1.03], [9.69, 3.63, 5.68], [1.14, 2.42, 7.9], [4.8, 7.63, 1.26], [1.68, 7.01, 2.96], [2.51, 0.63, 0.18], [8.78, 0.04, 10.1], [7.26, 0.82, 6.6], [5.71, 9.39, 9.06], [1.75, 3.46, 4.33], [8.27, 1.05, 2.44], [0.13, 7.5, 6.8], [5.6, 2.65, 0.7]], "Zr": [[3.19, 9.2, 5.15], [6.19, 3.89, 7.44], [1.26, 0.27, 3.21], [4.97, 1.2, 8.96], [3.22, 4.26, 9.96], [9.43, 6.58, 3.75], [4.83, 11.05, 2.91], [5.54, 2.86, 4.33], [10.78, 9.41, 3.55], [10.31, 6.34, 11.14], [1.93, 10.54, 8.41], [3.7, 0.95, 5.99], [10.35, 10.81, 6.7]]}}, "density": {"method": "The volume that VASP's r²SCAN+rVV10 gave after the learned potential's quench.", "known_error": "It was 4% from the measured density (root mean square) in 45 oxide glasses and dense films.", "g_per_cm3": 5.3}, "thermal_conductivity": {"method": "Calculated by the harmonic theory of Allen and Feldman, in r²SCAN+rVV10 without spin, by our plane-wave PAW DFT code. That relaxed the cell's atoms again at its volume, to 0.003 eV/Å, and found its force constants by perturbation theory, at 500 eV and Γ. They were interpolated to 4×4×4 wavevectors, with the long-ranged forces of the Born charges. A mode's diffusivity sums its couplings to the others by the heat flux, and we gave that sum's delta function a Gaussian's standard deviation of 1 meV, which is four spacings of the lower half of the modes. The modes have Bose–Einstein statistics, and the structure is frozen at every temperature. Anharmonicity, the long free paths of sound waves, any electrons' heat and a film's interfaces are left out.", "known_error": "It usually reads low, and it failed its check on films. For about 55 bulk oxide glasses at room temperature, it gave a median 0.8 of the measured value, and 0.65 to 1.1 for eight in ten. About a quarter of those were measured as diffusivities, which we multiplied by our own heat capacities. For 19 oxide and nitride films the median was 0.8 too, but that range was 0.5 to 1.6, and it predicted the changes between one laboratory's films no better than assuming none. In–Zn and In–Ga–Zn oxides read 0.45 to 0.75, and no oxide of Hf or Zr could be checked. Other temperatures are nearly unchecked, and the cold values can be much lower still, as Si₃N₄'s was at 100 K.", "at_300_k_w_per_m_k": 0.615, "along_x_y_and_z_at_300_k_w_per_m_k": [0.625, 0.561, 0.659], "by_temperature_w_per_m_k": {"100 K": 0.342, "150 K": 0.449, "200 K": 0.523, "250 K": 0.576, "300 K": 0.615, "400 K": 0.663, "500 K": 0.69, "600 K": 0.707}}, "dielectric_response": {"method": "Perturbation theory in r²SCAN+rVV10 by our DFT code, on a shifted 2×2×2 mesh, with the ions' part from the harmonic modes at Γ. One soft mode can dominate that part in a cell.", "known_error": "These weren't themselves checked against measurements. In 356 oxide cells both constants were a median 2% above those of a method in VASP, whose static constant erred by about 25% against measured oxides. That one was 1.6 to 1.8 times too high for five of nine films with much La or Zr, and only 0.4 to 0.6 of the four highest measured constants, those of Nb₂O₅, SrTa₂O₆, LaLuO₃ and a bismuth borate.", "electronic_dielectric_constant": 4.39, "static_dielectric_constant": 18.9, "mean_born_charges_e": {"O": -2.27, "Te": 4.08, "Zr": 5.24}}, "run_times": ["r²SCAN+rVV10 relaxation, perturbation theory with a field and Allen–Feldman sums in our DFT code (99 atoms): 666 s on 16 vCPUs (AMD EPYC)."]}